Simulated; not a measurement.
{"material": "In₀.₁₈₇₅Al₀.₄₃₇₅Ga₀.₃₇₅N/GaN on GaN(10−10)", "family": "junctions of wurtzite nitrides and oxides", "design": {"substrate": "GaN", "face": "10-10", "first": "In0.1875Al0.4375Ga0.375N", "second": "GaN"}, "junction": "In₀.₁₈₇₅Al₀.₄₃₇₅Ga₀.₃₇₅N/GaN on GaN(10−10)", "substrate": "GaN", "face": "10-10", "method": "VASP. Each layer is strained to the substrate's lattice and relaxed in r²SCAN+rVV10. Its band edges are HSE06's, plus the shift that spin–orbit coupling gives the valence edge in r²SCAN. A superlattice of the two, relaxed in r²SCAN, lines them up. An alloy's conduction edge is the centre of its lowest unfolded valley.", "check_against_measurements": {"summary": "Against ten measured wurtzite junctions, all with GaN or ZnO as one side, changes in the barrier for holes were worse than predicting none. That comes from ScAlN on GaN, which missed a second-hand value (Jin et al., 2020, as quoted by Lonergan et al., 2026) by 0.79 eV. Our DFT code gives the same barrier within 0.01, and the cause is unchecked. Scandium was left out of these rules after that was seen. The other nine missed by 0.07 on average, where their measured barriers average only 0.11 and none is over 0.25, so they miss the bar too. Of four barriers for electrons, two came out at about half the measured value, and one at over twice it. Larger barriers are unchecked, and the gaps weren't scored.", "properties": {"barrier for electrons": {"bar": "missed, with only four measured junctions against the six needed, which were 0.18 eV off on barriers that average 0.33", "least_change_taken_as_resolved": "0.35 eV"}, "barrier for holes": {"bar": "missed, with an error in a change of 0.25 eV, or 0.09 without one junction with scandium, where predicting no change has 0.17 and the bar is half of that", "least_change_taken_as_resolved": "0.35 eV"}}, "failed": {"barrier for holes, counting one junction with scandium, which was then left out of the family": "an error in a change of 0.25 eV, against a bar of 0.09 and 0.17 for predicting no change"}}, "limits": "The atoms are at rest and the interfaces abrupt. Each layer is taken as coherent and uniform, whether or not it could be grown so. This method's gaps are mostly too small, by up to about 0.3 eV in cubic III–V compounds, 0.5 in cubic II–VI ones and 0.9 in ZnO, so it can close a narrow gap that is really open. An alloy's small cell can split its top valence bands without any strain, which lifts its valence edge. The small cell also mixes the valleys, so the conduction edge can lie 0.3 eV above the cell's lowest level, and is then uncertain by about 0.1. ", "definition": "A barrier is the step in energy that a carrier meets in passing from the first layer into the second, as the mean of the superlattice's two interfaces. For electrons it is the second layer's conduction edge less the first's, and for holes the first layer's valence edge less the second's.", "barriers_eV": {"HSE06": {"electrons": 0.043, "holes": -0.102}, "HSE06 with spin–orbit coupling": {"electrons": 0.043, "holes": -0.102}}, "alignment_as_calculated": "of type II, with electrons in the first layer and holes in the second, whose edges lie 3.18 eV apart, though its smaller barrier is near enough to zero for the method's error to change the type", "first_layer": {"material": "In0.1875Al0.4375Ga0.375N", "cell": "one special quasirandom structure of 32 atoms", "unstrained_a_by_Vegards_law_A": 3.214, "mean_strain_in_plane_percent": -0.57, "strain_along_growth_axis_percent": 0.46, "mean_tensile_stress_in_plane_GPa": -2.5, "mean_bond_lengths_A": {"Al–N": 1.905, "Ga–N": 1.955, "In–N": 2.097}, "band_gap_eV": {"HSE06": 3.282, "HSE06 with spin–orbit coupling": 3.281}, "HSE06_valleys_above_conduction_edge_eV": {"Γ": [0.0], "U": [2.0, 2.07, 2.02], "K": [2.72], "M": [2.75, 2.97, 2.81]}, "r2SCAN_splitting_of_top_two_valence_bands_by_strain_and_the_cells_low_symmetry_eV": 0.048, "structure_before_relaxing": {"cell_A": [[10.362, 0.0, 0.0], [0.0, 6.364, 0.0], [0.0, -3.182, 5.586]], "symbols": ["Al", "N", "Ga", "N", "Al", "N", "Ga", "N", "Al", "N", "In", "N", "In", "N", "Ga", "N", "In", "N", "Al", "N", "Al", "N", "Ga", "N", "Ga", "N", "Al", "N", "Al", "N", "Ga", "N"], "positions_A": [[1.295, 0.0, 1.862], [3.238, 0.0, 1.862], [3.886, 1.591, 0.931], [0.648, 1.591, 0.931], [1.295, -1.591, 4.655], [3.238, -1.591, 4.655], [3.886, 0.0, 3.724], [0.648, 0.0, 3.724], [1.295, 3.182, 1.862], [3.238, 3.182, 1.862], [3.886, 4.773, 0.931], [0.648, 4.773, 0.931], [1.295, 1.591, 4.655], [3.238, 1.591, 4.655], [3.886, 3.182, 3.724], [0.648, 3.182, 3.724], [6.476, 0.0, 1.862], [8.419, 0.0, 1.862], [9.067, 1.591, 0.931], [5.829, 1.591, 0.931], [6.476, -1.591, 4.655], [8.419, -1.591, 4.655], [9.067, 0.0, 3.724], [5.829, 0.0, 3.724], [6.476, 3.182, 1.862], [8.419, 3.182, 1.862], [9.067, 4.773, 0.931], [5.829, 4.773, 0.931], [6.476, 1.591, 4.655], [8.419, 1.591, 4.655], [9.067, 3.182, 3.724], [5.829, 3.182, 3.724]]}, "structure_after_relaxing": {"cell_A": [[10.362, 0.0, 0.0], [0.0, 6.364, 0.0], [0.0, -3.182, 5.592]], "symbols": ["Al", "N", "Ga", "N", "Al", "N", "Ga", "N", "Al", "N", "In", "N", "In", "N", "Ga", "N", "In", "N", "Al", "N", "Al", "N", "Ga", "N", "Ga", "N", "Al", "N", "Al", "N", "Ga", "N"], "positions_A": [[1.208, -0.0, 1.876], [3.119, 0.09, 1.939], [3.793, 1.604, 0.934], [0.663, 1.598, 0.902], [1.262, -1.597, 4.647], [3.175, -1.603, 4.658], [3.878, -0.016, 3.731], [0.636, -0.135, 3.665], [1.217, 3.177, 1.882], [3.103, 3.089, 1.953], [3.891, 4.759, 0.966], [0.606, 4.761, 1.064], [1.257, 1.603, 4.65], [3.35, 1.602, 4.56], [3.918, 3.196, 3.711], [0.593, 3.321, 3.653], [6.53, 0.048, 1.872], [8.642, 0.012, 1.822], [9.12, 1.597, 0.91], [5.748, 1.694, 0.826], [6.46, -1.579, 4.674], [8.369, -1.591, 4.729], [9.072, -0.031, 3.739], [5.845, -0.004, 3.858], [6.526, 3.16, 1.847], [8.487, 3.157, 1.82], [9.078, 4.757, 0.937], [5.994, 4.687, 0.836], [6.513, 1.58, 4.651], [8.44, 1.584, 4.696], [9.022, 3.204, 3.723], [5.914, 3.189, 3.746]]}}, "second_layer": {"material": "GaN", "cell": "four atoms", "unstrained_a_by_Vegards_law_A": 3.182, "mean_strain_in_plane_percent": 0.0, "strain_along_growth_axis_percent": -0.0, "mean_tensile_stress_in_plane_GPa": 0.0, "mean_bond_lengths_A": {"Ga–N": 1.947}, "band_gap_eV": {"HSE06": 3.224, "HSE06 with spin–orbit coupling": 3.222}, "HSE06_valleys_above_conduction_edge_eV": {"Γ": [-0.0], "U": [2.18, 2.18, 2.18], "K": [3.11], "M": [3.15, 3.15, 3.15]}, "r2SCAN_splitting_of_top_two_valence_bands_eV": 0.004, "structure_before_relaxing": {"cell_A": [[5.181, 0.0, 0.0], [0.0, 3.182, 0.0], [0.0, -1.591, 2.756]], "symbols": ["Ga", "N", "Ga", "N"], "positions_A": [[1.295, 0.0, 1.837], [3.238, 0.0, 1.837], [3.886, 1.591, 0.919], [0.648, 1.591, 0.919]]}, "structure_after_relaxing": {"cell_A": [[5.181, 0.0, 0.0], [0.0, 3.182, 0.0], [0.0, -1.591, 2.756]], "symbols": ["Ga", "N", "Ga", "N"], "positions_A": [[1.291, 0.0, 1.837], [3.243, 0.0, 1.837], [3.881, 1.591, 0.919], [0.652, 1.591, 0.919]]}}, "superlattice_before_relaxing": {"cell_A": [[10.362, 0.0, 0.0], [0.0, 6.364, 0.0], [0.0, 0.0, 22.207]], "symbols": ["Al", "N", "Ga", "N", "Al", "N", "Ga", "N", "Al", "N", "In", "N", "In", "N", "Ga", "N", "In", "N", "Al", "N", "Al", "N", "Ga", "N", "Ga", "N", "Al", "N", "Al", "N", "Ga", "N", "Al", "N", "Ga", "N", "Al", "N", "Ga", "N", "Al", "N", "In", "N", "In", "N", "Ga", "N", "In", "N", "Al", "N", "Al", "N", "Ga", "N", "Ga", "N", "Al", "N", "Al", "N", "Ga", "N", "Ga", "N", "Ga", "N", "Ga", "N", "Ga", "N", "Ga", "N", "Ga", "N", "Ga", "N", "Ga", "N", "Ga", "N", "Ga", "N", "Ga", "N", "Ga", "N", "Ga", "N", "Ga", "N", "Ga", "N", "Ga", "N", "Ga", "N", "Ga", "N", "Ga", "N", "Ga", "N", "Ga", "N", "Ga", "N", "Ga", "N", "Ga", "N", "Ga", "N", "Ga", "N", "Ga", "N", "Ga", "N", "Ga", "N", "Ga", "N", "Ga", "N", "Ga", "N"], "positions_A": [[1.208, 6.364, 1.876], [3.119, 0.09, 1.939], [3.793, 1.604, 0.934], [0.663, 1.598, 0.902], [1.262, 4.767, 4.647], [3.175, 4.761, 4.658], [3.878, 6.348, 3.731], [0.636, 6.229, 3.665], [1.217, 3.177, 1.882], [3.103, 3.089, 1.953], [3.891, 4.759, 0.966], [0.606, 4.761, 1.064], [1.257, 1.603, 4.65], [3.35, 1.602, 4.56], [3.918, 3.196, 3.711], [0.593, 3.321, 3.653], [6.53, 0.048, 1.872], [8.642, 0.012, 1.822], [9.12, 1.597, 0.91], [5.748, 1.694, 0.826], [6.46, 4.785, 4.674], [8.369, 4.773, 4.729], [9.072, 6.333, 3.739], [5.845, 6.36, 3.858], [6.526, 3.16, 1.847], [8.487, 3.157, 1.82], [9.078, 4.757, 0.937], [5.994, 4.687, 0.836], [6.513, 1.58, 4.651], [8.44, 1.584, 4.696], [9.022, 3.204, 3.723], [5.914, 3.189, 3.746], [1.208, 3.182, 7.469], [3.119, 3.272, 7.531], [3.793, 4.786, 6.527], [0.663, 4.78, 6.494], [1.262, 1.585, 10.24], [3.175, 1.579, 10.251], [3.878, 3.166, 9.323], [0.636, 3.047, 9.258], [1.217, 6.359, 7.474], [3.103, 6.271, 7.545], [3.891, 1.577, 6.559], [0.606, 1.579, 6.656], [1.257, 4.785, 10.243], [3.35, 4.784, 10.152], [3.918, 0.014, 9.303], [0.593, 0.139, 9.245], [6.53, 3.23, 7.464], [8.642, 3.194, 7.415], [9.12, 4.779, 6.502], [5.748, 4.876, 6.418], [6.46, 1.603, 10.267], [8.369, 1.591, 10.321], [9.072, 3.151, 9.332], [5.845, 3.178, 9.45], [6.526, 6.342, 7.44], [8.487, 6.339, 7.412], [9.078, 1.575, 6.53], [5.994, 1.505, 6.428], [6.513, 4.762, 10.243], [8.44, 4.766, 10.288], [9.022, 0.022, 9.315], [5.914, 0.007, 9.338], [1.291, 0.0, 13.022], [3.243, -0.0, 13.022], [3.881, 1.591, 12.103], [0.652, 1.591, 12.103], [1.291, 4.773, 15.777], [3.243, 4.773, 15.777], [3.881, 6.364, 14.859], [0.652, 0.0, 14.859], [1.291, 3.182, 18.533], [3.243, 3.182, 18.533], [3.881, 4.773, 17.615], [0.652, 4.773, 17.615], [1.291, 1.591, 21.289], [3.243, 1.591, 21.289], [3.881, 3.182, 20.37], [0.652, 3.182, 20.37], [1.291, 3.182, 13.022], [3.243, 3.182, 13.022], [3.881, 4.773, 12.103], [0.652, 4.773, 12.103], [1.291, 1.591, 15.777], [3.243, 1.591, 15.777], [3.881, 3.182, 14.859], [0.652, 3.182, 14.859], [1.291, 0.0, 18.533], [3.243, -0.0, 18.533], [3.881, 1.591, 17.615], [0.652, 1.591, 17.615], [1.291, 4.773, 21.289], [3.243, 4.773, 21.289], [3.881, 6.364, 20.37], [0.652, -0.0, 20.37], [6.472, 0.0, 13.022], [8.424, -0.0, 13.022], [9.062, 1.591, 12.103], [5.833, 1.591, 12.103], [6.472, 4.773, 15.777], [8.424, 4.773, 15.777], [9.062, 6.364, 14.859], [5.833, 0.0, 14.859], [6.472, 3.182, 18.533], [8.424, 3.182, 18.533], [9.062, 4.773, 17.615], [5.833, 4.773, 17.615], [6.472, 1.591, 21.289], [8.424, 1.591, 21.289], [9.062, 3.182, 20.37], [5.833, 3.182, 20.37], [6.472, 3.182, 13.022], [8.424, 3.182, 13.022], [9.062, 4.773, 12.103], [5.833, 4.773, 12.103], [6.472, 1.591, 15.777], [8.424, 1.591, 15.777], [9.062, 3.182, 14.859], [5.833, 3.182, 14.859], [6.472, 0.0, 18.533], [8.424, -0.0, 18.533], [9.062, 1.591, 17.615], [5.833, 1.591, 17.615], [6.472, 4.773, 21.289], [8.424, 4.773, 21.289], [9.062, 6.364, 20.37], [5.833, -0.0, 20.37]]}, "superlattice_after_relaxing": {"cell_A": [[10.362, 0.0, 0.0], [0.0, 6.364, 0.0], [0.0, 0.0, 22.207]], "symbols": ["Al", "N", "Ga", "N", "Al", "N", "Ga", "N", "Al", "N", "In", "N", "In", "N", "Ga", "N", "In", "N", "Al", "N", "Al", "N", "Ga", "N", "Ga", "N", "Al", "N", "Al", "N", "Ga", "N", "Al", "N", "Ga", "N", "Al", "N", "Ga", "N", "Al", "N", "In", "N", "In", "N", "Ga", "N", "In", "N", "Al", "N", "Al", "N", "Ga", "N", "Ga", "N", "Al", "N", "Al", "N", "Ga", "N", "Ga", "N", "Ga", "N", "Ga", "N", "Ga", "N", "Ga", "N", "Ga", "N", "Ga", "N", "Ga", "N", "Ga", "N", "Ga", "N", "Ga", "N", "Ga", "N", "Ga", "N", "Ga", "N", "Ga", "N", "Ga", "N", "Ga", "N", "Ga", "N", "Ga", "N", "Ga", "N", "Ga", "N", "Ga", "N", "Ga", "N", "Ga", "N", "Ga", "N", "Ga", "N", "Ga", "N", "Ga", "N", "Ga", "N", "Ga", "N", "Ga", "N", "Ga", "N"], "positions_A": [[1.227, 6.354, 1.869], [3.131, 0.087, 1.946], [3.813, 1.612, 0.97], [0.652, 1.604, 0.996], [1.271, 4.771, 4.65], [3.181, 4.764, 4.674], [3.888, 6.348, 3.74], [0.641, 6.218, 3.654], [1.233, 3.198, 1.878], [3.111, 3.101, 1.966], [3.828, 4.76, 0.905], [0.675, 4.765, 0.943], [1.259, 1.606, 4.628], [3.356, 1.604, 4.576], [3.925, 3.203, 3.722], [0.598, 3.34, 3.644], [6.53, 0.024, 1.878], [8.648, -0.003, 1.834], [9.124, 1.601, 0.957], [5.757, 1.706, 0.889], [6.463, 4.786, 4.692], [8.371, 4.775, 4.729], [9.074, 6.33, 3.745], [5.853, 6.36, 3.874], [6.529, 3.175, 1.88], [8.494, 3.176, 1.835], [9.124, 4.759, 0.943], [5.928, 4.671, 0.868], [6.514, 1.583, 4.667], [8.445, 1.586, 4.693], [9.026, 3.211, 3.731], [5.919, 3.193, 3.771], [1.212, 3.188, 7.463], [3.123, 3.285, 7.566], [3.802, 4.784, 6.539], [0.663, 4.78, 6.487], [1.269, 1.581, 10.197], [3.179, 1.575, 10.24], [3.872, 3.183, 9.367], [0.64, 3.063, 9.251], [1.219, 6.353, 7.464], [3.103, 6.257, 7.571], [3.883, 1.577, 6.585], [0.618, 1.58, 6.646], [1.29, 4.786, 10.255], [3.397, 4.786, 10.304], [3.911, -0.005, 9.332], [0.597, 0.12, 9.233], [6.527, 3.227, 7.501], [8.641, 3.196, 7.393], [9.12, 4.779, 6.49], [5.755, 4.868, 6.436], [6.457, 1.575, 10.263], [8.348, 1.59, 10.22], [9.07, 3.162, 9.302], [5.829, 3.173, 9.496], [6.526, 6.343, 7.442], [8.489, 6.339, 7.387], [9.084, 1.577, 6.519], [5.988, 1.513, 6.445], [6.457, 4.781, 10.272], [8.379, 4.767, 10.22], [9.021, 0.011, 9.279], [5.894, 0.002, 9.328], [1.28, 0.017, 13.032], [3.24, 0.001, 13.016], [3.869, 1.584, 12.073], [0.667, 1.586, 12.01], [1.286, 4.772, 15.775], [3.24, 4.771, 15.763], [3.878, 6.365, 14.851], [0.651, 0.013, 14.87], [1.288, 3.178, 18.541], [3.24, 3.169, 18.498], [3.877, 4.774, 17.602], [0.653, 4.774, 17.622], [1.282, 1.595, 21.333], [3.237, 1.595, 21.303], [3.88, 3.166, 20.328], [0.64, 3.164, 20.377], [1.282, 3.158, 13.027], [3.244, 3.176, 13.008], [3.934, 4.775, 12.136], [0.583, 4.771, 12.236], [1.289, 1.59, 15.794], [3.24, 1.591, 15.759], [3.879, 3.178, 14.847], [0.651, 3.167, 14.867], [1.29, 0.004, 18.546], [3.244, 0.013, 18.505], [3.884, 1.591, 17.584], [0.647, 1.59, 17.625], [1.249, 4.772, 21.274], [3.178, 4.773, 21.117], [3.881, 6.383, 20.338], [0.64, 0.02, 20.383], [6.474, 0.011, 13.011], [8.421, 0.016, 13.011], [9.062, 1.587, 12.053], [5.831, 1.573, 12.043], [6.472, 4.772, 15.759], [8.427, 4.771, 15.777], [9.063, 6.367, 14.853], [5.831, 0.0, 14.843], [6.473, 3.181, 18.508], [8.424, 3.181, 18.554], [9.063, 4.774, 17.627], [5.833, 4.777, 17.598], [6.468, 1.616, 21.295], [8.437, 1.593, 21.386], [9.058, 3.171, 20.401], [5.84, 3.183, 20.335], [6.47, 3.164, 12.991], [8.418, 3.16, 13.007], [9.013, 4.771, 12.096], [5.887, 4.782, 12.072], [6.473, 1.589, 15.762], [8.423, 1.59, 15.783], [9.062, 3.176, 14.851], [5.833, 3.179, 14.834], [6.47, 0.002, 18.53], [8.422, 0.0, 18.559], [9.06, 1.589, 17.626], [5.836, 1.587, 17.598], [6.52, 4.753, 21.259], [8.477, 4.771, 21.359], [9.056, 6.375, 20.407], [5.845, 0.003, 20.381]]}, "run_times": ["r²SCAN+rVV10 relaxation of a strained layer in VASP, 2 runs (4 to 32 atoms): 87 to 1,834 s each on 16 vCPUs (AMD EPYC, Intel Xeon).", "r²SCAN and HSE06 levels of a strained layer in VASP, 2 runs (4 to 32 atoms): 257 to 4,318 s each on 16 vCPUs (AMD EPYC).", "r²SCAN levels of a strained layer, without and with spin–orbit coupling, in VASP, 2 runs (4 to 32 atoms): 47 to 807 s each on 16 vCPUs (AMD EPYC, Intel Xeon).", "r²SCAN relaxation of the superlattice in VASP (128 atoms): 1,528 s on 60 vCPUs (Intel Xeon)."]}